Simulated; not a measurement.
{"formula": "Ag5SbS4Cl2", "space_group": "Amm2", "property": "refractive index and optical absorption", "method": {"name": "r²SCAN by independent particles, moved to HSE06's gap, without excitons, local fields, phonons or spin–orbit coupling", "program": "dft", "known_error": "In our tests on 54 crystals with direct gaps over 1.2 eV, it missed the refractive index measured below the gap by 3% on average, while Abbe numbers were about a quarter too high, and absorption near the edge was often only half the measured."}, "notes": ["If p, d or f levels of Sb form a band edge, spin–orbit coupling mixes them, which can brighten a weak or forbidden transition, though not one that parity forbids, and can shrink the spread between polarisations.", "The onsets share the error of HSE06's gap. In our tests on 80 compounds of Cu or Ag, HSE06 missed the measured gap by 0.35 eV on average, and was usually too narrow.", "The remaining notes are on the crystal's structure and ground state.", "r²SCAN puts Cu's and Ag's filled d levels too high, so such a compound's gap is typically 0.6 to 1.1 eV too narrow, and can close."], "caution": "Some of these results are doubtful; see the notes after them.", "values": {"refractive_index_at_long_wavelengths": 2.47, "electronic_permittivity": 6.11, "refractive_index_at_589_nm": 2.87, "refractive_index_at_589_nm_by_polarisation": {"along a": 2.83, "along b": 2.93, "along c": 2.85}, "birefringence_at_long_wavelengths": 0.066, "birefringence_at_589_nm": 0.097, "abbe_number": null, "onset_of_direct_absorption_at_1_per_μm_eV": 1.97, "onset_above_band_gap_eV": 0.17, "onset_of_direct_absorption_at_10_per_μm_eV": 2.55, "direct_absorption_at_589_nm_per_μm": 3.2, "efficiency_of_an_ideal_solar_cell_0.5_μm_thick_by_direct_absorption_percent": 21.5}, "structure": {"cell": {"a": 7.672, "b": 11.606, "c": 6.218}, "sites": [["Ag", "2a", 0, 0, 0], ["Ag", "8f", 0.2698, 0.1954, 0.4578], ["Sb", "2b", 0.5, 0, 0.052], ["S", "4c", 0.2471, 0, 0.2706], ["S", "4e", 0.5, 0.1655, 0.8274], ["Cl", "4d", 0, 0.1703, 0.7189]], "relaxed_in": "r²SCAN", "starting_structure": "a calculated one, made by putting other elements into a structure from the Materials Project or the Crystallography Open Database and relaxing it with the learned potential PET-OMat"}, "ground_state": {"method": "r²SCAN", "program": "dft", "energy_above_hull_meV_per_atom": 7, "magnetic_order": "none"}, "notes_on_the_results": {"notes": ["Every transition is moved up by 0.74 eV, which makes the least direct gap 1.81 eV, as in HSE06. That is also its band gap.", "The transition across r²SCAN's least direct gap, at Γ, is forbidden or nearly so: its Kane energy 2|p|²/m is under 0.01 eV. The first transition at that point whose mean Kane energy is 1 eV or more lies 0.13 eV higher.", "Some polarisation reaches 1 per μm at 1.93 eV, and at 2.07 eV all of them do, a spread of 0.14 eV. By axis, it is first reached at 2.07 eV along a, 1.93 eV along b and 2.05 eV along c.", "Up to 9 eV, the mean ε₂, smoothed by 0.1 eV, has peaks of 4.0 at 2.8 eV, 7.6 at 4.7 eV, 5.9 at 6.3 eV and 6.2 at 7.7 eV.", "Light of 589 nm lies above the direct gap, so the index there is the real part of a complex one, which we haven't tested and which can change fast with the wavelength. The mean index rises by 0.1811 from 656 to 486 nm, for an Abbe number of 10.3, which doesn't count, since the crystal absorbs at or near those wavelengths.", "Sunlight (AM1.5G) offers 19.5 mA/cm² above the band gap of 1.81 eV, of which a film 500 nm thick on a mirror, with no reflection at its front, absorbs 15.5. With only the radiative loss of a perfect absorber with that gap, a film's efficiency would be 21.5%."]}, "run_times": {"this_property": ["HSE06 single point with band energies (12 atoms, 90 k-points, bands at 4 k-points): 69 s on 16 vCPUs (Intel Xeon).", "r²SCAN single point with independent-particle optics (12 atoms, 72 k-points, 36-point k-mesh for the optics, 126 bands, k·p interpolation between the k-points): 81 s on 4 vCPUs (Intel Xeon).", "r²SCAN single point with independent-particle optics (12 atoms, 72 k-points, 1 k-point for the optics, 18 empty bands): 28 s on 4 vCPUs (Intel Xeon).", "Together these used 26 vCPU-minutes."]}}